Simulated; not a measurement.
{"formula": "Ba6ZrO8", "space_group": "Fm-3m", "property": "surface energy and band edges", "of": {"face": "(1 0 0)", "terminations": ["O, with Ba4O2 at 0.53 Å beneath it as cut", "Ba2ZrO4, with O at 2.16 Å beneath it as cut"]}, "method": {"name": "r²SCAN on a slab, with HSE06 for the band edges that are marked so", "program": "dft", "known_error": "In our tests on ten faces, ionisation energies were on average 0.4 eV off in HSE06 and 0.8 in r²SCAN, and up to 1.1 and 1.7 too low (MgO), and seven faces' affinities 0.3 and 0.4 eV off on average, and up to 0.9 and 1.2; the surface energy is untested."}, "notes": ["The band edges are the crystal's own, and leave out the face's states in the gap, which either side may hold.", "The cut breaks 10.3 Ba–O (2.69 to 2.75 Å) and 1.7 Zr–O (2.16 Å) bonds per nm², for the two new faces together.", "The slab's two sides differ, so its energy and stress are their means, and any pair of numbers is in the order of the terminations.", "The slab is bare and stoichiometric. A learned potential (PET-OMat) chose its cut and starting positions, from which r²SCAN relaxed it, with its middle held. A reconstruction may have been missed.", "The remaining notes are on the crystal's structure and ground state.", "The gap in r²SCAN is typically 20 to 30% too narrow, by our tests."], "structure": {"cell": {"a": 10.775}, "sites": [["Ba", "24d", 0, 0.25, 0.25], ["Zr", "4a", 0, 0, 0], ["O", "8c", 0.25, 0.25, 0.25], ["O", "24e", 0.2005, 0, 0]], "relaxed_in": "r²SCAN", "starting_structure": "a calculated one from the Materials Project", "slab": {"atoms": 45, "thickness_A": 16.2, "surface_cell": {"a": 7.62, "b": 7.62, "gamma": 90.0}}}, "values": {"mean_surface_energy_J_per_m2": 0.43, "ionisation_energy_eV": [3.42, 4.02], "electron_affinity_eV": [0.4, 1.0], "ionisation_energy_hse06_eV": [4.03, 4.64], "electron_affinity_hse06_eV": [0.03, 0.64], "filled_surface_states_above_valence_top_eV": 0.4, "mean_tensile_surface_stress_averaged_over_directions_N_per_m": 0.9, "outer_atoms_move_out_from_slab_middle_A": [{"O": -0.54}, {"Ba": 0.16, "Zr": -0.35, "O": -0.13}]}, "ground_state": {"method": "r²SCAN", "program": "dft", "energy_above_hull_meV_per_atom": 57, "magnetic_order": "none"}, "run_times": {"this_property": ["The learned potential PET-OMat, first guess at the structure, which DFT may not use (15 atoms): 12 s on 4 vCPUs (Intel Xeon).", "The learned potential PET-OMat, screening and relaxations of candidate slabs, 3 runs (at most 128 atoms): from 68 s (1 face) to 3.0 min (9 faces) on 16 vCPUs, summing to 5.9 min.", "r²SCAN single point, 7 runs: from 19 s (15 atoms, 42 k-points) to 80 s (45 atoms, 6 k-points, cell with vacuum) on 4 vCPUs, summing to 5.8 min.", "r²SCAN single point, 3 runs (6 k-points, cell with vacuum): from 28 s (60 atoms) to 50 s (90 atoms) on 16 vCPUs (AMD EPYC), summing to 1.8 min.", "r²SCAN single point, 3 runs: from 11 s (15 atoms, 45 k-points) to 26 s (30 atoms, 24 k-points) on 4 vCPUs (Intel Xeon 6975P-C), summing to 53 s.", "r²SCAN relaxation in a fixed cell (30 atoms, 9 k-points, cell with vacuum, 6 steps): 43 s on 4 vCPUs (Intel Xeon 6975P-C).", "r²SCAN relaxation in a fixed cell, 5 runs (cell with vacuum): from 24 s (45 atoms, 9 k-points, 7 steps) to 93 s (90 atoms, 6 k-points, 7 steps) on 16 vCPUs (AMD EPYC), summing to 4.1 min.", "r²SCAN single point with band energies, 3 runs (cell with vacuum): from 26 s (45 atoms, 9 k-points, bands at 10 k-points) to 2.0 min (90 atoms, 6 k-points, bands at 14 k-points) on 16 vCPUs (AMD EPYC), summing to 3.9 min.", "r²SCAN single point with band energies, 2 runs (15 atoms, bands at 1 k-point): 7 s (16 k-points) and 8 s (3×3×3 k-mesh) on 4 vCPUs (AMD EPYC).", "HSE06 single point (15 atoms, 16 k-points): 9 s on 16 vCPUs (AMD EPYC).", "HSE06 single point, 3 runs (cell with vacuum): from 25 s (30 atoms, 4 k-points) to 73 s (45 atoms, 4 k-points) on 16 vCPUs (AMD EPYC), summing to 2.7 min.", "Together these used 5.5 vCPU-hours.", "These runs were for 3 cuts of its faces together."]}}